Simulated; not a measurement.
{"formula": "Mg3MoN4", "space_group": "Pmn2_1", "property": "Raman spectrum", "method": {"name": "harmonic modes at Γ, from force constants, Born charges and Raman tensors by perturbation theory in r²SCAN, with Placzek's formula for a powder's areas at 532 nm and 300 K, off resonance", "program": "The DFT code, with our own scripts for the modes, their symmetries and their areas", "known_error": "In our tests on 40 insulators, half of 110 measured Raman lines were met within 1.4%, and nine in ten within 7%; the line of largest area was the one that is measured strongest in 8 of 10 crystals (whose spectra we took from memory), and no efficiency was set against a measured one."}, "notes": ["Strongest means of largest area. Widths aren't calculated, and a narrow line may stand taller.", "Polar modes are given at their transverse frequencies, with only the Raman area that is scattered near those. Their longitudinal and oblique waves scatter at other frequencies, and are left out of the lines, the total and the shares.", "Stability away from Γ wasn't calculated.", "The remaining notes are on the crystal's structure and ground state.", "The gap in r²SCAN is typically 20 to 30% too narrow, by our tests."], "caution": "The crystal's structure or ground state is in some doubt; see the notes after the results.", "values": {"lines_allowed_by_symmetry": 45, "strongest_line_cm-1": 876, "strongest_line_percent_of_area": 47, "strongest_line_efficiency_1e-9_per_cm_per_sr": 330, "total_efficiency_1e-9_per_cm_per_sr": 700, "lines": [{"frequency_cm-1": 150, "symmetry": "A2", "area_percent_of_strongest": 5, "kinetic_energy_and_motion": "Mo 53%, Mg 25%, N 23%"}, {"frequency_cm-1": 218, "symmetry": "A1", "area_percent_of_strongest": 6, "kinetic_energy_and_motion": "Mg 68%, N 26%"}, {"frequency_cm-1": 238, "symmetry": "B2", "area_percent_of_strongest": 8, "kinetic_energy_and_motion": "Mg 86%"}, {"frequency_cm-1": 371, "symmetry": "A1", "area_percent_of_strongest": 5, "kinetic_energy_and_motion": "Mg 81%"}, {"frequency_cm-1": 471, "symmetry": "A1", "area_percent_of_strongest": 5, "kinetic_energy_and_motion": "N 79%"}, {"frequency_cm-1": 525, "symmetry": "B2", "area_percent_of_strongest": 15, "kinetic_energy_and_motion": "N 90%"}, {"frequency_cm-1": 560, "symmetry": "B1", "area_percent_of_strongest": 15, "kinetic_energy_and_motion": "N 86%"}, {"frequency_cm-1": 736, "symmetry": "A1", "area_percent_of_strongest": 7, "kinetic_energy_and_motion": "N 87%; stretches Mo–N"}, {"frequency_cm-1": 876, "symmetry": "A1", "area_percent_of_strongest": 100, "kinetic_energy_and_motion": "N 100%; stretches Mo–N"}, {"frequency_cm-1": 881, "symmetry": "B2", "area_percent_of_strongest": "<1", "kinetic_energy_and_motion": "N 98%; stretches Mo–N"}], "other_lines_cm-1": [175, 187, 190, 239, 241, 271, 284, 291, 303, 304, 306, 321, 322, 343, 358, 364, 381, 438, 443, 452, 458, 469, 473, 516], "optical_modes_by_where_symmetry_allows_them": {"Raman": "10A2", "Raman and infrared": "13A1 + 9B1 + 13B2"}, "mean_electronic_permittivity": 4.88}, "structure": {"cell": {"a": 6.727, "b": 5.816, "c": 5.227}, "sites": [["Mg", "2a", 0, 0.1612, 0], ["Mg", "4b", 0.2476, 0.3309, 0.4993], ["Mo", "2a", 0, 0.8293, 0.4905], ["N", "2a", 0, 0.1351, 0.5967], ["N", "2a", 0, 0.8266, 0.1379], ["N", "4b", 0.2306, 0.6774, 0.5974]], "relaxed_in": "r²SCAN", "starting_structure": "a calculated one from the Materials Project"}, "ground_state": {"method": "r²SCAN", "program": "dft", "energy_above_hull_meV_per_atom": 0, "magnetic_order": "none"}, "notes_on_the_results": {"notes": ["Of the 45 lines, 10 are described in full, and 11 of the highest aren't listed at all. What is described has about 79% of the area, and takes in the 8 strongest.", "The remaining notes are on the crystal's structure and ground state.", "Learned potentials relaxed some other structures of this formula and put them higher, and DFT didn't calculate them, so one may still be lower."]}, "run_times": {"this_property": ["r²SCAN DFPT Γ-point phonons, permittivity and Born charges with their ground state (16 atoms, 48 k-points, 192-point k-mesh for the field's response in a reduced basis): 3.6 min on 16 vCPUs (AMD EPYC).", "r²SCAN DFPT Raman tensors and χ⁽²⁾ with their ground state (16 atoms, 3×3×3 k-mesh, 6×6×6 k-mesh for the field's response in a reduced basis): 8.4 min on 16 vCPUs (Intel Xeon).", "Together these used 3.2 vCPU-hours."]}}